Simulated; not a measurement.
{"subject": "Diffusion of Si along the Σ11 (113)[1-10] symmetric tilt boundary of W (bcc)", "series": ["Solutes and the host's own atoms diffusing along the Σ11 (113)[1-10] symmetric tilt boundary of W (bcc), in which the moving element changes", "Diffusion of Si along grain boundaries of W (bcc), in which the boundary changes", "Diffusion of Si along the Σ11 (113)[1-10] symmetric tilt boundary of metals, in which the host changes"], "method": "Plane-wave PAW r²SCAN in our DFT code, at a cutoff of 330 eV, with no spin–orbit coupling, zero-point energy, tunnelling or entropy. The periodic cell has 168 sites and one defect, 10.0 Å from its images. Its size is fixed, as are the atoms at its second boundary, 13.7 Å away. The perfect crystal's cell has 128 sites, and meshes that are about as dense. A learned potential proposed the defect's forms and the hops between them, some of several atoms at once, within about 4.5 Å of the boundary. An optimiser of ours then relaxed on r²SCAN's forces the forms that might be lowest, and the forms and saddles of the lowest routes, aiming at 0.03 eV/Å, on 4 k-points and with a Gaussian smearing of 0.25 eV. Those runs had no spin. It passed by those of the host's hops that the potential, corrected by the case's DFT results, put about 0.3 eV or more under their route's top. Hops in which atoms pass from site to site in a ring round the cell were left out. Each relaxed hop was traced from end to end, in steps that move no atom by more than about 1 Å, so a short one may have no points but its ends and its top. No frequencies were calculated. Each energy is a single point on 21 k-points, with a search for lower electronic states, extrapolated from a smearing of 0.15 eV. There the program solves a few k-points and interpolates to the rest, and the search's trials take a coarser mesh. The other methods are such single points on r²SCAN's deciding structures, on 21 k-points, scaled to their own volume of W: PBEsol (330 eV, lengths × 0.9952) and RPBE (330 eV, lengths × 1.0091). Lengths, charges and moments are r²SCAN's. A route is a chain of hops that carries Si on without end, at least partly along the named direction, and its migration barrier is its highest point over that defect's lowest form. A guest and its vacancy or extra atom travel together, within about half the cell's width, so routes on which they part are left out. Each activation energy counts from the lowest state in its own cell, so where the boundary binds the mover it can have a higher one than the crystal and still carry more. An activation energy adds the cost of forming that defect from the lowest state of Si in the same cell, with the host's atoms taken from or given to the perfect crystal.", "known_errors": "In random cases without a gap, a second search, twice as hard and on another potential, changed the easiest direction's value by 0.03 eV on average (2% of the mean value), and by over 0.1 eV in 4 of 32, and the other direction's by 0.02 eV on average (1% of the mean value), and by over 0.1 eV in 3 of 32. In tests, mostly of metals' grain boundaries, a new search in a cell of about twice the area changed the easiest direction's value by 0.15 eV on average (8% of the mean value), and by over 0.1 eV in 7 of 12, and the other direction's by 0.13 eV on average (6% of the mean value), and by over 0.1 eV in 3 of 11. One ordered boundary or interface at 0 K isn't a real one, which is more disordered and has many routes.", "lab_check": "This sort missed its lab check, of activation energies in metals. Differences between guests in one metal were off by 0.41 eV, or 148% of their measured size. Differences between metals' self-diffusion were off by 0.50 eV, or 54% of their measured size. Most guests' measurements are of the triple product, which includes segregation, and were compared with the route's top over the guest in the perfect crystal. The median of three of our higher-energy boundaries stood for a polycrystal. Each was taken in its easiest direction, though a real polycrystal needs the harder ones too.", "clean_boundary": {"method": "r²SCAN", "crystal": "bcc", "sigma": 11, "disorientation_deg": 50.48, "energy_J_m2": 2.599, "excess_volume_A": 0.32, "work_of_separation_J_m2": 5.39, "roomiest_hole_radius_A": 2.25, "roomiest_hole_radius_in_the_bulk_A": 1.77, "repeat_in_coincidence_cells": 1, "found_by": "A search of 2,566 trials on interatomic potentials, ranked by the learned PET-MAD, varied the grains' slide, the boundary's number of atoms and its repeat, at the crystal's composition. r²SCAN relaxed the lowest candidates, and this is the lowest of those that ended soundly, or the simplest that ties with it."}, "in_the_perfect_crystal": [{"defect": "Si on a site", "searched": {"PET-MAD": {"starts": 5, "forms": 1}, "r²SCAN": {"forms": 1}}, "forms": [{"form": "A", "Si": {"neighbours_A": {"W": [2.75, 2.75, 2.75, 2.75, 2.75, 2.75, 2.75, 2.75, 3.14, 3.14, 3.14, 3.14, 3.14, 3.14]}, "next_atom_beyond_those_A": 4.48, "Voronoi_volume_A3": 15.9, "from_the_nearest_W_site_A": 0.0, "Bader_charge_e": -0.4}, "over_the_lowest_form_eV": {"r²SCAN": 0.0}}], "lowest_form_over_the_lowest_state_of_Si_here_eV": {"r²SCAN": 0.0, "PBEsol": 0.0, "RPBE": 0.0}}, {"defect": "Si in place of W, with one W vacancy", "searched": {"PET-MAD": {"starts": 25, "forms": 5, "paths": 8}, "r²SCAN": {"forms": 2, "paths": 2}}, "forms": [{"form": "A", "Si": {"neighbours_A": {"W": [2.7, 2.7, 2.7, 2.8, 2.8, 2.8, 2.91, 3.01, 3.01, 3.01, 3.26, 3.26, 3.26]}, "next_atom_beyond_those_A": 4.3, "Voronoi_volume_A3": 17.7, "from_the_nearest_W_site_A": 0.19, "Bader_charge_e": -0.38}, "emptiest_W_site_before_it_was_emptied": {"neighbours_A": {"W": [2.74, 2.74, 2.74, 2.74, 2.74, 2.74, 2.74, 2.74, 3.17, 3.17, 3.17, 3.17, 3.17, 3.17]}, "next_atom_beyond_those_A": 4.48, "Voronoi_volume_A3": 15.9}, "nearest_atom_to_that_site_now_A": 2.56, "Si_to_that_A": 2.56, "over_the_lowest_form_eV": {"r²SCAN": 0.0}}, {"form": "B", "Si": {"neighbours_A": {"W": [2.72, 2.72, 2.72, 2.72, 2.77, 2.77, 2.77, 2.77, 3.13, 3.13, 3.13, 3.13, 3.18]}, "next_atom_beyond_those_A": 4.43, "Voronoi_volume_A3": 16.1, "from_the_nearest_W_site_A": 0.04, "Bader_charge_e": -0.48}, "emptiest_W_site_before_it_was_emptied": {"neighbours_A": {"W": [2.74, 2.74, 2.74, 2.74, 2.74, 2.74, 2.74, 2.74, 3.17, 3.17, 3.17, 3.17, 3.17, 3.17]}, "next_atom_beyond_those_A": 4.48, "Voronoi_volume_A3": 15.9}, "nearest_atom_to_that_site_now_A": 2.71, "Si_to_that_A": 3.13, "over_the_lowest_form_eV": {"r²SCAN": 0.31}}], "lowest_form_over_the_lowest_state_of_Si_here_eV": {"r²SCAN": 3.23, "PBEsol": 3.13, "RPBE": 2.9}, "main_hops": [{"hop": 1, "between_forms": ["A", "A"], "atoms_that_move_A": [["Si", 2.37]], "Si_at_the_top": {"neighbours_A": {"W": [2.62, 2.62, 2.62, 2.62, 2.62, 2.62]}, "next_atom_beyond_those_A": 3.43, "Voronoi_volume_A3": 19.1, "Bader_charge_e": -0.27}, "top_over_its_two_ends_eV": {"r²SCAN": [0.36, 0.36]}, "top_over_the_lowest_form_eV": {"r²SCAN": 0.36}}, {"hop": 2, "between_forms": ["A", "B"], "atoms_that_move_A": [["W", 2.68]], "W_at_the_top": {"neighbours_A": {"W": [2.64, 2.64, 2.7, 2.72, 2.72], "Si": [2.65]}, "next_atom_beyond_those_A": 3.22, "Voronoi_volume_A3": 19.4, "Bader_charge_e": 0.14}, "top_over_its_two_ends_eV": {"r²SCAN": [2.02, 1.71]}, "top_over_the_lowest_form_eV": {"r²SCAN": 2.02}}], "lowest_route_in_any_direction": {"hops_in_a_repeat": 5, "repeat_A": 2.74, "highest_hop": 2, "migration_barrier_eV": {"r²SCAN": 2.02, "PBEsol": 1.84, "RPBE": 1.79}}}, {"defect": "Si as an interstitial, or on a site beside an interstitial W atom", "not_calculated": "The learned potential put this defect's forms, and any routes that it found, over 1 eV above another's."}], "at_the_boundary": [{"defect": "Si on a site", "searched": {"PET-MAD": {"starts": 34, "forms": 18}, "r²SCAN": {"forms": 1}}, "forms": [{"form": "A", "Si": {"height_A": 0.09, "neighbours_A": {"W": [2.5, 2.53, 2.64, 2.64, 2.64, 2.64, 2.65, 2.88, 2.89, 2.95, 2.96]}, "next_atom_beyond_those_A": 4.23, "Voronoi_volume_A3": 14.3, "from_the_nearest_W_site_A": 0.13, "Bader_charge_e": -0.52}, "over_the_lowest_form_eV": {"r²SCAN": 0.0}}], "lowest_form_over_the_lowest_state_of_Si_here_eV": {"r²SCAN": 0.0, "PBEsol": 0.0, "RPBE": 0.0}}, {"defect": "Si in place of W, with one W vacancy", "searched": {"PET-MAD": {"starts": 292, "forms": 343, "paths": 659}, "r²SCAN": {"forms": 22, "paths": 13, "further_tops_looked_at": 16}}, "forms": [{"form": "A", "Si": {"height_A": 0.09, "neighbours_A": {"W": [2.5, 2.53, 2.62, 2.63, 2.63, 2.63, 2.64, 2.84, 2.88, 3.01, 3.01]}, "next_atom_beyond_those_A": 4.19, "Voronoi_volume_A3": 14.3, "from_the_nearest_W_site_A": 0.15, "Bader_charge_e": -0.51}, "emptiest_W_site_before_it_was_emptied": {"height_A": 0.09, "neighbours_A": {"W": [2.53, 2.55, 2.7, 2.7, 2.7, 2.7, 2.77, 2.98, 2.99, 3.0, 3.0]}, "next_atom_beyond_those_A": 4.18, "Voronoi_volume_A3": 15.4}, "nearest_atom_to_that_site_now_A": 2.05, "Si_to_that_A": 4.48, "over_the_lowest_form_eV": {"r²SCAN": 0.0}}, {"form": "B", "Si": {"height_A": 0.03, "neighbours_A": {"W": [2.5, 2.52, 2.57, 2.6, 2.62, 2.65, 2.74, 2.85, 3.0, 3.0]}, "next_atom_beyond_those_A": 4.11, "Voronoi_volume_A3": 15.3, "from_the_nearest_W_site_A": 0.22, "Bader_charge_e": -0.57}, "emptiest_W_site_before_it_was_emptied": {"height_A": 1.22, "neighbours_A": {"W": [2.61, 2.62, 2.68, 2.68, 2.7, 2.7, 2.73, 2.91, 3.04, 3.18, 3.18, 3.28, 3.28]}, "next_atom_beyond_those_A": 3.91, "Voronoi_volume_A3": 15.7}, "nearest_atom_to_that_site_now_A": 2.39, "Si_to_that_A": 2.64, "over_the_lowest_form_eV": {"r²SCAN": 0.07}}, {"form": "C", "Si": {"height_A": 0.12, "neighbours_A": {"W": [2.49, 2.53, 2.57, 2.6, 2.62, 2.65, 2.75, 2.84, 3.0, 3.0]}, "next_atom_beyond_those_A": 4.11, "Voronoi_volume_A3": 15.3, "from_the_nearest_W_site_A": 0.21, "Bader_charge_e": -0.57}, "emptiest_W_site_before_it_was_emptied": {"height_A": 1.39, "neighbours_A": {"W": [2.61, 2.61, 2.68, 2.68, 2.7, 2.7, 2.76, 3.03, 3.17, 3.17, 3.17, 3.3, 3.3]}, "next_atom_beyond_those_A": 3.91, "Voronoi_volume_A3": 16.1}, "nearest_atom_to_that_site_now_A": 2.4, "Si_to_that_A": 2.65, "over_the_lowest_form_eV": {"r²SCAN": 0.07}}, {"form": "D", "Si": {"height_A": 0.04, "neighbours_A": {"W": [2.5, 2.51, 2.56, 2.61, 2.62, 2.66, 2.74, 2.86, 2.94, 2.99]}, "next_atom_beyond_those_A": 4.13, "Voronoi_volume_A3": 15.2, "from_the_nearest_W_site_A": 0.19, "Bader_charge_e": -0.56}, "emptiest_W_site_before_it_was_emptied": {"height_A": 1.22, "neighbours_A": {"W": [2.61, 2.62, 2.68, 2.68, 2.7, 2.7, 2.73, 2.91, 3.04, 3.18, 3.18, 3.28, 3.28]}, "next_atom_beyond_those_A": 3.91, "Voronoi_volume_A3": 15.7}, "nearest_atom_to_that_site_now_A": 2.39, "Si_to_that_A": 2.63, "over_the_lowest_form_eV": {"r²SCAN": 0.1}}, {"form": "E", "Si": {"height_A": 1.29, "neighbours_A": {"W": [2.5, 2.51, 2.59, 2.66, 2.69, 2.8, 2.91, 2.91, 2.92]}, "next_atom_beyond_those_A": 3.13, "Voronoi_volume_A3": 15.9, "from_the_nearest_W_site_A": 0.12, "Bader_charge_e": -0.5}, "emptiest_W_site_before_it_was_emptied": {"height_A": 0.09, "neighbours_A": {"W": [2.53, 2.55, 2.7, 2.7, 2.7, 2.7, 2.77, 2.98, 2.99, 3.0, 3.0]}, "next_atom_beyond_those_A": 4.18, "Voronoi_volume_A3": 15.4}, "nearest_atom_to_that_site_now_A": 2.08, "Si_to_that_A": 2.68, "over_the_lowest_form_eV": {"r²SCAN": 0.53}}, {"form": "F", "Si": {"height_A": 0.67, "neighbours_A": {"W": [2.38, 2.45, 2.58, 2.64, 2.79, 2.81, 2.93, 2.96, 2.97]}, "next_atom_beyond_those_A": 3.09, "Voronoi_volume_A3": 15.5, "from_the_nearest_W_site_A": 1.38, "Bader_charge_e": -0.48}, "emptiest_W_site_before_it_was_emptied": {"height_A": 2.25, "neighbours_A": {"W": [2.53, 2.61, 2.7, 2.73, 2.73, 2.84, 3.05, 3.05, 3.13, 3.17, 3.17]}, "next_atom_beyond_those_A": 3.39, "Voronoi_volume_A3": 17.1}, "nearest_atom_to_that_site_now_A": 1.63, "Si_to_that_A": 5.18, "host_atoms_well_off_their_sites": 3, "over_the_lowest_form_eV": {"r²SCAN": 1.24}}, {"form": "G", "Si": {"height_A": 0.08, "neighbours_A": {"W": [2.5, 2.51, 2.55, 2.55, 2.6, 2.6, 2.66, 2.84, 2.92, 2.93]}, "next_atom_beyond_those_A": 4.19, "Voronoi_volume_A3": 14.1, "from_the_nearest_W_site_A": 0.15, "Bader_charge_e": -0.63}, "emptiest_W_site_before_it_was_emptied": {"height_A": 2.52, "neighbours_A": {"W": [2.68, 2.68, 2.69, 2.73, 2.73, 2.73, 2.84, 2.89, 2.99, 3.11, 3.2, 3.2, 3.2, 3.2]}, "next_atom_beyond_those_A": 4.42, "Voronoi_volume_A3": 15.8}, "nearest_atom_to_that_site_now_A": 2.35, "Si_to_that_A": 2.91, "over_the_lowest_form_eV": {"r²SCAN": 1.28}}, {"form": "H", "Si": {"height_A": 1.37, "neighbours_A": {"W": [2.61, 2.63, 2.63, 2.64, 2.65, 2.69, 2.69, 2.73, 2.73, 3.3, 3.38, 3.38]}, "next_atom_beyond_those_A": 4.14, "Voronoi_volume_A3": 15.5, "from_the_nearest_W_site_A": 1.35, "Bader_charge_e": -0.42}, "emptiest_W_site_before_it_was_emptied": {"height_A": 1.22, "neighbours_A": {"W": [2.61, 2.62, 2.68, 2.68, 2.7, 2.7, 2.73, 2.91, 3.04, 3.18, 3.18, 3.28, 3.28]}, "next_atom_beyond_those_A": 3.91, "Voronoi_volume_A3": 15.7}, "nearest_atom_to_that_site_now_A": 1.52, "Si_to_that_A": 2.93, "host_atoms_well_off_their_sites": 3, "over_the_lowest_form_eV": {"r²SCAN": 1.45}}, {"form": "I", "Si": {"height_A": 0.65, "neighbours_A": {"W": [2.4, 2.49, 2.62, 2.66, 2.72, 2.8, 2.92, 3.03]}, "next_atom_beyond_those_A": 3.07, "Voronoi_volume_A3": 15.6, "from_the_nearest_W_site_A": 1.48, "Bader_charge_e": -0.45}, "emptiest_W_site_before_it_was_emptied": {"height_A": 2.25, "neighbours_A": {"W": [2.53, 2.61, 2.7, 2.73, 2.73, 2.84, 3.05, 3.05, 3.13, 3.17, 3.17]}, "next_atom_beyond_those_A": 3.39, "Voronoi_volume_A3": 17.1}, "nearest_atom_to_that_site_now_A": 1.64, "Si_to_that_A": 4.8, "host_atoms_well_off_their_sites": 7, "over_the_lowest_form_eV": {"r²SCAN": 1.92}}, {"form": "J", "Si": {"height_A": 1.84, "neighbours_A": {"W": [2.42, 2.49, 2.67, 2.71, 2.71, 2.87, 2.87, 2.89, 2.9, 2.93, 3.11, 3.19]}, "next_atom_beyond_those_A": 3.88, "Voronoi_volume_A3": 15.1, "from_the_nearest_W_site_A": 0.45, "Bader_charge_e": -0.38}, "emptiest_W_site_before_it_was_emptied": {"height_A": 0.09, "neighbours_A": {"W": [2.53, 2.55, 2.7, 2.7, 2.7, 2.7, 2.77, 2.98, 2.99, 3.0, 3.0]}, "next_atom_beyond_those_A": 4.18, "Voronoi_volume_A3": 15.4}, "nearest_atom_to_that_site_now_A": 2.08, "Si_to_that_A": 4.26, "host_atoms_well_off_their_sites": 2, "over_the_lowest_form_eV": {"r²SCAN": 2.83}}], "lowest_form_over_the_lowest_state_of_Si_here_eV": {"r²SCAN": 1.72, "PBEsol": 1.65, "RPBE": 1.6}, "main_hops": [{"hop": 1, "between_forms": ["B", "E"], "atoms_that_move_A": [["Si", 2.63]], "Si_at_the_top": {"height_A": 0.62, "neighbours_A": {"W": [2.35, 2.44, 2.45, 2.62, 2.75]}, "next_atom_beyond_those_A": 3.05, "Voronoi_volume_A3": 17.2, "Bader_charge_e": -0.37}, "top_over_its_two_ends_eV": {"r²SCAN": [1.16, 0.7]}, "top_over_the_lowest_form_eV": {"r²SCAN": 1.23}}, {"hop": 2, "between_forms": ["one that isn't listed", "E"], "atoms_that_move_A": [["W", 2.3]], "W_at_the_top": {"height_A": 0.57, "neighbours_A": {"Si": [2.36], "W": [2.61, 2.67, 2.67, 2.89, 3.05]}, "next_atom_beyond_those_A": 3.16, "Voronoi_volume_A3": 18.4, "Bader_charge_e": -0.02}, "top_over_the_lowest_form_eV": {"r²SCAN": 1.8}}, {"hop": 3, "between_forms": ["G", "B"], "atoms_that_move_A": [["W", 2.25]], "W_at_the_top": {"height_A": 1.89, "neighbours_A": {"Si": [2.48], "W": [2.64, 2.72, 2.73, 2.74, 2.77, 3.07, 3.16, 3.22, 3.28]}, "next_atom_beyond_those_A": 3.63, "Voronoi_volume_A3": 18.6, "Bader_charge_e": 0.1}, "top_over_its_two_ends_eV": {"r²SCAN": [0.54, 1.75]}, "top_over_the_lowest_form_eV": {"r²SCAN": 1.82}}, {"hop": 4, "between_forms": ["J", "H"], "atoms_that_move_A": [["W", 1.72], ["Si", 1.17]], "Si_at_the_top": {"height_A": 1.62, "neighbours_A": {"W": [2.43, 2.51, 2.69, 2.7, 2.74, 2.75, 2.82, 2.83, 2.92, 2.94]}, "next_atom_beyond_those_A": 3.42, "Voronoi_volume_A3": 15.4, "Bader_charge_e": -0.37}, "top_over_its_two_ends_eV": {"r²SCAN": [0.4, 1.78]}, "top_over_the_lowest_form_eV": {"r²SCAN": 3.23}}, {"hop": 5, "between_forms": ["I", "one that isn't listed"], "atoms_that_move_A": [["W", 1.7], ["W", 1.26], ["W", 1.06], ["W", 0.95], ["W", 0.89]], "W_at_the_top": {"height_A": 1.28, "neighbours_A": {"W": [2.55, 2.57, 2.62, 2.69, 2.74, 2.77, 2.81]}, "next_atom_beyond_those_A": 3.12, "Voronoi_volume_A3": 17.4, "Bader_charge_e": 0.01}, "top_over_the_lowest_form_eV": {"r²SCAN": 3.26}}, {"hop": 6, "between_forms": ["one that isn't listed", "one that isn't listed"], "atoms_that_move_A": [["W", 1.25], ["W", 0.86]], "W_at_the_top": {"height_A": 1.5, "neighbours_A": {"W": [2.62, 2.64, 2.65, 2.72, 2.9, 3.08, 3.21]}, "next_atom_beyond_those_A": 3.32, "Voronoi_volume_A3": 19.8, "Bader_charge_e": 0.05}, "top_over_the_lowest_form_eV": {"r²SCAN": 3.31}}, {"hop": 7, "between_forms": ["one that isn't listed", "one that isn't listed"], "atoms_that_move_A": [["W", 1.5], ["W", 1.12], ["W", 0.97]], "W_at_the_top": {"height_A": 1.41, "neighbours_A": {"W": [2.49, 2.52, 2.76, 2.85, 2.94, 3.01, 3.01]}, "next_atom_beyond_those_A": 3.27, "Voronoi_volume_A3": 18.5, "Bader_charge_e": -0.04}, "top_over_the_lowest_form_eV": {"r²SCAN": 3.33}}, {"hop": 8, "between_forms": ["I", "F"], "atoms_that_move_A": [["W", 2.54], ["W", 1.5], ["W", 1.45], ["W", 0.93]], "W_at_the_top": {"height_A": 1.72, "neighbours_A": {"W": [2.42, 2.43, 2.58, 2.75, 2.92, 2.98]}, "next_atom_beyond_those_A": 3.16, "Voronoi_volume_A3": 17.9, "Bader_charge_e": -0.12}, "top_over_its_two_ends_eV": {"r²SCAN": [1.42, 2.1]}, "top_over_the_lowest_form_eV": {"r²SCAN": 3.34}}], "lowest_route_along_[1-10]": {"hops_in_a_repeat": 6, "repeat_A": {"[1-10]": 4.48, "[33-2]": 0.0}, "highest_hop": 3, "migration_barrier_eV": {"r²SCAN": 1.82, "PBEsol": 1.77, "RPBE": 1.62}}, "lowest_route_along_[33-2]": {"hops_in_a_repeat": 22, "repeat_A": {"[1-10]": 2.24, "[33-2]": 7.43}, "highest_hop": 8, "migration_barrier_eV": {"r²SCAN": 3.34, "PBEsol": 3.19, "RPBE": 3.02}}}, {"defect": "Si as an interstitial, or on a site beside an interstitial W atom", "searched": {"PET-MAD": {"starts": 245, "forms": 110, "paths": 1420}, "r²SCAN": {"forms": 23, "paths": 10, "further_tops_looked_at": 90}}, "forms": [{"form": "A", "Si": {"height_A": 0.07, "neighbours_A": {"W": [2.4, 2.42, 2.48, 2.51, 2.51, 2.52, 2.73, 2.91]}, "next_atom_beyond_those_A": 3.58, "Voronoi_volume_A3": 14.2, "from_the_nearest_W_site_A": 1.82, "Bader_charge_e": -0.6}, "over_the_lowest_form_eV": {"r²SCAN": 0.0}}, {"form": "B", "Si": {"height_A": 0.07, "neighbours_A": {"W": [2.41, 2.42, 2.48, 2.51, 2.51, 2.52, 2.73, 2.9]}, "next_atom_beyond_those_A": 3.58, "Voronoi_volume_A3": 14.2, "from_the_nearest_W_site_A": 1.8, "Bader_charge_e": -0.61}, "over_the_lowest_form_eV": {"r²SCAN": 0.01}}, {"form": "C", "Si": {"height_A": 1.29, "neighbours_A": {"W": [2.42, 2.46, 2.55, 2.57, 2.57, 2.65, 2.65, 2.72]}, "next_atom_beyond_those_A": 3.18, "Voronoi_volume_A3": 14.4, "from_the_nearest_W_site_A": 1.26, "Bader_charge_e": -0.43}, "W_atom_farthest_off_a_site": {"height_A": 0.65, "neighbours_A": {"W": [2.48, 2.54, 2.62, 2.72, 2.72, 2.87, 3.01, 3.01, 3.08, 3.08, 3.11]}, "next_atom_beyond_those_A": 3.95, "Voronoi_volume_A3": 16.2, "from_the_nearest_W_site_A": 1.4}, "Si_to_that_A": 5.13, "host_atoms_well_off_their_sites": 2, "over_the_lowest_form_eV": {"r²SCAN": 0.03}}, {"form": "D", "Si": {"height_A": 1.15, "neighbours_A": {"W": [2.41, 2.46, 2.55, 2.57, 2.57, 2.65, 2.65, 2.72]}, "next_atom_beyond_those_A": 3.2, "Voronoi_volume_A3": 14.4, "from_the_nearest_W_site_A": 1.23, "Bader_charge_e": -0.42}, "W_atom_farthest_off_a_site": {"height_A": 0.5, "neighbours_A": {"W": [2.48, 2.54, 2.61, 2.73, 2.73, 2.87, 3.0, 3.01, 3.09, 3.09, 3.11]}, "next_atom_beyond_those_A": 3.95, "Voronoi_volume_A3": 16.2, "from_the_nearest_W_site_A": 1.47}, "Si_to_that_A": 5.12, "host_atoms_well_off_their_sites": 3, "over_the_lowest_form_eV": {"r²SCAN": 0.08}}, {"form": "E", "Si": {"height_A": 1.29, "neighbours_A": {"W": [2.3, 2.35, 2.53, 2.56, 2.64, 2.65]}, "next_atom_beyond_those_A": 2.96, "Voronoi_volume_A3": 14.6, "from_the_nearest_W_site_A": 1.09, "Bader_charge_e": -0.22}, "W_atom_farthest_off_a_site": {"height_A": 1.02, "neighbours_A": {"Si": [2.3], "W": [2.57, 2.68, 2.7, 2.75, 2.83, 3.0]}, "next_atom_beyond_those_A": 3.09, "Voronoi_volume_A3": 16.4, "from_the_nearest_W_site_A": 1.22}, "Si_to_that_A": 2.3, "host_atoms_well_off_their_sites": 1, "over_the_lowest_form_eV": {"r²SCAN": 0.67}}, {"form": "F", "Si": {"height_A": 1.45, "neighbours_A": {"W": [2.34, 2.43, 2.51, 2.51, 2.53, 2.55, 2.58]}, "next_atom_beyond_those_A": 2.94, "Voronoi_volume_A3": 13.9, "from_the_nearest_W_site_A": 1.7, "Bader_charge_e": -0.37}, "host_atoms_well_off_their_sites": 2, "over_the_lowest_form_eV": {"r²SCAN": 1.46}}, {"form": "G", "Si": {"height_A": 2.0, "neighbours_A": {"W": [2.34, 2.41, 2.5, 2.67, 2.67, 2.79, 2.83, 2.96]}, "next_atom_beyond_those_A": 2.97, "Voronoi_volume_A3": 14.7, "from_the_nearest_W_site_A": 0.64, "Bader_charge_e": -0.38}, "W_atom_farthest_off_a_site": {"height_A": 0.37, "neighbours_A": {"Si": [2.34], "W": [2.47, 2.51, 2.62, 2.67, 2.77, 2.86, 2.94, 3.03]}, "next_atom_beyond_those_A": 3.43, "Voronoi_volume_A3": 15.1, "from_the_nearest_W_site_A": 1.7}, "Si_to_that_A": 2.34, "host_atoms_well_off_their_sites": 1, "over_the_lowest_form_eV": {"r²SCAN": 1.71}}], "lowest_form_over_the_lowest_state_of_Si_here_eV": {"r²SCAN": 0.79, "PBEsol": 0.77, "RPBE": 0.63}, "main_hops": [{"hop": 1, "between_forms": ["B", "E"], "atoms_that_move_A": [["Si", 2.22], ["W", 1.17]], "Si_at_the_top": {"height_A": 0.75, "neighbours_A": {"W": [2.27, 2.35, 2.43, 2.61, 2.62, 2.72]}, "next_atom_beyond_those_A": 3.03, "Voronoi_volume_A3": 15.2, "Bader_charge_e": -0.09}, "top_over_its_two_ends_eV": {"r²SCAN": [1.14, 0.48]}, "top_over_the_lowest_form_eV": {"r²SCAN": 1.15}}, {"hop": 2, "between_forms": ["G", "F"], "atoms_that_move_A": [["Si", 3.5], ["W", 1.37]], "Si_at_the_top": {"height_A": 1.46, "neighbours_A": {"W": [2.24, 2.37, 2.38, 2.53, 2.73, 2.78, 2.81, 2.84]}, "next_atom_beyond_those_A": 3.39, "Voronoi_volume_A3": 14.9, "Bader_charge_e": -0.07}, "top_over_its_two_ends_eV": {"r²SCAN": [2.15, 2.4]}, "top_over_the_lowest_form_eV": {"r²SCAN": 3.86}}], "lowest_route_along_[1-10]": {"hops_in_a_repeat": 7, "repeat_A": {"[1-10]": 4.48, "[33-2]": 0.0}, "highest_hop": 1, "migration_barrier_eV": {"r²SCAN": 1.15, "PBEsol": 1.12, "RPBE": 1.12}}, "lowest_route_along_[33-2]": {"hops_in_a_repeat": 8, "repeat_A": {"[1-10]": 2.24, "[33-2]": 7.43}, "highest_hop": 2, "migration_barrier_eV": {"r²SCAN": 3.86, "PBEsol": 3.7, "RPBE": 3.57}}}], "result": {"in the perfect crystal": {"carried_in_r²SCAN_by": "Si in place of W, with one W vacancy", "activation_energy_eV": {"r²SCAN": 5.25, "PBEsol": 4.98, "RPBE": 4.69}}, "along [1-10]": {"carried_in_r²SCAN_by": "Si as an interstitial, or on a site beside an interstitial W atom", "activation_energy_eV": {"r²SCAN": 1.94, "PBEsol": 1.89, "RPBE": 1.74}}, "along [33-2]": {"carried_in_r²SCAN_by": "Si as an interstitial, or on a site beside an interstitial W atom", "activation_energy_eV": {"r²SCAN": 4.65, "PBEsol": 4.47, "RPBE": 4.2}}, "segregation_energy_eV_negative_if_bound": {"r²SCAN": -1.9, "PBEsol": -1.7, "RPBE": -1.7}, "easiest_top_over_the_lowest_state_in_the_perfect_crystal_eV": {"r²SCAN": 0.04, "PBEsol": 0.18, "RPBE": 0.04}, "easiest_direction_less_the_perfect_crystal_eV": {"r²SCAN": -3.31, "PBEsol": -3.09, "RPBE": -2.94}, "agreement": "The methods agree on the sign. In r²SCAN, PBEsol and RPBE the activation energy is lower along the boundary. They span 0.37 eV, or 11% of the largest.", "with_the_segregation_energy_counted": {"about": "That difference plus the segregation energy is the change in the activation energy of the flux of Si, while it's dilute and in equilibrium with the perfect crystal. A strongly bound one soon fills its sites, and then gains less.", "easiest_direction_less_the_perfect_crystal_eV": {"r²SCAN": -5.22, "PBEsol": -4.79, "RPBE": -4.64}, "agreement": "The methods agree on the sign. In r²SCAN, PBEsol and RPBE that flux has a lower activation energy along the boundary. They span 0.58 eV, or 11% of the largest."}, "second_code": "On the same structures and the relaxations' k-points, r²SCAN gives the easiest route a migration barrier of 1.16 eV in our DFT code and 1.17 eV in VASP, 0% apart.", "log10_rates": {"about": "The common logarithm of (kT/h) exp(−E/kT), per second, with that activation energy as E. The prefactor is assumed, and entropies and correlation are left out, so it may be off by a few powers of ten.", "at_100_C": {"easiest direction": {"r²SCAN": -13.3, "PBEsol": -12.6, "RPBE": -10.6, "spread": 2.7}, "perfect crystal": {"r²SCAN": -58.0, "PBEsol": -54.4, "RPBE": -50.5, "spread": 7.5}}, "at_400_C": {"easiest direction": {"r²SCAN": -1.4, "PBEsol": -1.0, "RPBE": 0.1, "spread": 1.5}, "perfect crystal": {"r²SCAN": -26.2, "PBEsol": -24.1, "RPBE": -22.0, "spread": 4.2}}}}, "structures": {"of": "Si as an interstitial, or on a site beside an interstitial W atom, at the boundary, relaxed in r²SCAN", "cell_A": [[6.7224, 7.4319, 0.0], [-6.7224, 7.4319, 0.0], [0.0, 0.0, 27.399]], "boundary_at_z_A": 13.7, "symbols": "W W W W W W W W W W W W W W W W W W W W W W W W W W W W W W W W W W W W W W W W W W W W W W W W W W W W W W W W W W W W W W W W W W W W W W W W W W W W W W W W W W W W W W W W W W W W W W W W W W W W W W W W W W W W W W W W W W W W W W W W W W W W W W W W W W W W W W W W W W W W W W W W W W W W W W W W W W W W W W W W W W W W W W W W Si", "lowest_form_A": [[3.36, 1.73, 0.2], [1.12, 6.44, 1.22], [1.12, 3.72, 1.44], [1.12, 3.67, 25.86], [1.12, 6.42, 26.01], [-1.12, 7.18, 27.31], [-1.12, 4.41, 27.35], [1.12, 9.16, 0.2], [-1.12, 13.87, 1.22], [-1.12, 11.15, 1.44], [-1.12, 11.1, 25.86], [-1.12, 13.86, 26.01], [-3.36, 14.61, 27.31], [-3.36, 11.84, 27.35], [5.6, 9.16, 0.2], [3.36, 13.87, 1.22], [3.36, 11.15, 1.44], [3.36, 11.1, 25.86], [3.36, 13.86, 26.01], [1.12, 14.61, 27.31], [1.12, 11.84, 27.35], [1.12, 1.1, 2.06], [-1.12, 5.73, 2.52], [3.36, 3.06, 2.86], [3.36, 0.38, 3.45], [1.12, 5.06, 3.92], [1.12, 2.4, 4.36], [-1.12, 7.11, 4.86], [-1.12, 4.4, 5.33], [3.36, 1.73, 5.79], [1.12, 6.45, 6.27], [1.12, 3.74, 6.76], [1.12, 1.04, 7.23], [-1.12, 5.76, 7.71], [3.37, 3.08, 8.18], [3.36, 0.38, 8.64], [1.12, 5.08, 9.12], [1.13, 2.41, 9.58], [-1.12, 7.1, 10.06], [-1.12, 4.41, 10.65], [3.37, 1.75, 11.0], [1.14, 6.4, 11.4], [1.18, 3.67, 11.99], [1.1, 0.98, 12.3], [3.36, 0.37, 13.62], [3.4, 3.04, 13.65], [-1.85, 5.7, 13.63], [1.1, 1.0, 14.93], [1.16, 3.66, 15.28], [1.13, 6.39, 15.86], [3.36, 1.72, 16.26], [-1.12, 4.39, 16.62], [-1.12, 7.07, 17.19], [1.12, 2.37, 17.67], [1.12, 5.04, 18.13], [3.36, 0.34, 18.62], [3.37, 3.04, 19.07], [-1.12, 5.72, 19.55], [1.12, 1.0, 20.02], [1.12, 3.7, 20.5], [1.12, 6.4, 20.98], [3.36, 1.69, 21.46], [-1.12, 4.36, 21.93], [-1.12, 7.06, 22.38], [1.12, 2.35, 22.89], [1.12, 5.0, 23.35], [3.36, 0.34, 23.79], [3.36, 3.01, 24.43], [-1.12, 5.68, 24.74], [1.12, 1.07, 25.15], [-1.12, 8.53, 2.06], [-3.36, 13.16, 2.52], [1.12, 10.49, 2.87], [1.12, 7.82, 3.45], [-1.12, 12.49, 3.92], [-1.12, 9.83, 4.36], [-3.36, 14.54, 4.86], [-3.36, 11.84, 5.32], [1.12, 9.16, 5.8], [-1.12, 13.88, 6.27], [-1.12, 11.18, 6.76], [-1.12, 8.48, 7.24], [-3.36, 13.19, 7.71], [1.12, 10.52, 8.19], [1.11, 7.81, 8.64], [-1.12, 12.53, 9.15], [-1.12, 9.87, 9.61], [-3.36, 14.54, 10.05], [-3.34, 11.86, 10.66], [1.12, 9.21, 11.0], [-1.14, 13.82, 11.43], [-1.12, 11.22, 12.15], [-1.13, 8.5, 12.29], [1.09, 7.79, 13.62], [1.11, 10.49, 13.65], [-3.38, 13.11, 13.89], [-1.13, 8.47, 14.96], [-1.12, 11.17, 15.14], [-1.13, 13.79, 15.79], [1.12, 9.17, 16.25], [-3.34, 11.82, 16.61], [-3.36, 14.51, 17.18], [-1.12, 9.83, 17.66], [-1.12, 12.49, 18.09], [1.12, 7.77, 18.61], [1.12, 10.48, 19.06], [-3.36, 13.15, 19.54], [-1.12, 8.43, 20.01], [-1.12, 11.14, 20.5], [-1.12, 13.83, 20.97], [1.12, 9.12, 21.46], [-3.36, 11.8, 21.94], [-3.36, 14.5, 22.38], [-1.12, 9.79, 22.88], [-1.12, 12.44, 23.35], [1.12, 7.77, 23.79], [1.12, 10.44, 24.43], [-3.36, 13.12, 24.74], [-1.12, 8.5, 25.16], [3.36, 8.53, 2.06], [1.12, 13.16, 2.52], [5.6, 10.49, 2.86], [5.6, 7.82, 3.45], [3.36, 12.49, 3.92], [3.36, 9.83, 4.36], [1.12, 14.54, 4.86], [1.12, 11.84, 5.32], [5.6, 9.16, 5.8], [3.36, 13.88, 6.27], [3.36, 11.18, 6.76], [3.36, 8.48, 7.24], [1.12, 13.19, 7.71], [5.6, 10.51, 8.2], [5.6, 7.81, 8.64], [3.35, 12.52, 9.15], [3.35, 9.86, 9.62], [1.12, 14.54, 10.04], [1.11, 11.87, 10.69], [5.6, 9.18, 11.02], [3.33, 13.83, 11.43], [3.36, 11.21, 12.12], [3.34, 8.45, 12.31], [5.59, 7.7, 13.61], [5.62, 10.45, 13.64], [1.16, 13.15, 13.94], [3.35, 8.46, 14.92], [3.37, 11.18, 15.16], [3.34, 13.82, 15.81], [5.6, 9.14, 16.24], [1.12, 11.83, 16.59], [1.12, 14.5, 17.18], [3.36, 9.82, 17.65], [3.36, 12.48, 18.1], [5.6, 7.77, 18.6], [5.6, 10.47, 19.06], [1.12, 13.15, 19.54], [3.36, 8.43, 20.01], [3.36, 11.14, 20.5], [3.36, 13.83, 20.98], [5.6, 9.12, 21.46], [1.12, 11.79, 21.93], [1.12, 14.49, 22.38], [3.36, 9.79, 22.88], [3.36, 12.44, 23.35], [5.6, 7.77, 23.78], [5.6, 10.44, 24.43], [1.12, 13.12, 24.74], [3.36, 8.5, 25.15], [0.64, 5.35, 13.63]], "top_of_the_easiest_route_A": [[3.36, 1.73, 0.2], [1.12, 6.44, 1.22], [1.12, 3.72, 1.44], [1.12, 3.67, 25.86], [1.12, 6.42, 26.01], [-1.12, 7.18, 27.31], [-1.12, 4.41, 27.35], [1.12, 9.16, 0.2], [-1.12, 13.87, 1.22], [-1.12, 11.15, 1.44], [-1.12, 11.1, 25.86], [-1.12, 13.86, 26.01], [-3.36, 14.61, 27.31], [-3.36, 11.84, 27.35], [5.6, 9.16, 0.2], [3.36, 13.87, 1.22], [3.36, 11.15, 1.44], [3.36, 11.1, 25.86], [3.36, 13.86, 26.01], [1.12, 14.61, 27.31], [1.12, 11.84, 27.35], [1.11, 1.11, 2.06], [-1.13, 5.74, 2.51], [3.35, 3.07, 2.86], [3.34, 0.39, 3.44], [1.1, 5.07, 3.92], [1.09, 2.41, 4.36], [-1.15, 7.13, 4.86], [-1.15, 4.42, 5.32], [3.32, 1.75, 5.79], [1.08, 6.47, 6.27], [1.08, 3.77, 6.75], [1.08, 1.07, 7.22], [-1.17, 5.79, 7.7], [3.31, 3.11, 8.19], [3.3, 0.42, 8.63], [1.07, 5.12, 9.14], [1.07, 2.47, 9.61], [-1.2, 7.15, 10.03], [-1.19, 4.43, 10.57], [3.29, 1.82, 11.01], [1.07, 6.42, 11.41], [1.08, 3.84, 12.16], [1.06, 1.08, 12.29], [3.31, 0.32, 13.6], [3.37, 3.04, 13.66], [-1.59, 5.89, 12.75], [1.13, 0.96, 14.92], [1.27, 3.6, 15.28], [1.32, 6.38, 15.95], [3.42, 1.66, 16.25], [-1.05, 4.34, 16.69], [-1.06, 7.02, 17.21], [1.19, 2.33, 17.68], [1.2, 5.0, 18.17], [3.42, 0.3, 18.61], [3.42, 3.0, 19.07], [-1.07, 5.7, 19.56], [1.17, 0.97, 20.01], [1.17, 3.67, 20.52], [1.16, 6.38, 20.99], [3.4, 1.66, 21.46], [-1.09, 4.34, 21.94], [-1.09, 7.05, 22.39], [1.15, 2.34, 22.89], [1.14, 4.99, 23.36], [3.38, 0.33, 23.79], [3.38, 3.0, 24.43], [-1.11, 5.68, 24.74], [1.13, 1.06, 25.16], [-1.13, 8.54, 2.06], [-3.37, 13.17, 2.52], [1.1, 10.5, 2.86], [1.1, 7.82, 3.44], [-1.14, 12.5, 3.92], [-1.15, 9.84, 4.36], [-3.39, 14.56, 4.86], [-3.39, 11.86, 5.32], [1.08, 9.18, 5.8], [-1.16, 13.9, 6.27], [-1.16, 11.2, 6.76], [-1.17, 8.5, 7.22], [-3.41, 13.22, 7.72], [1.07, 10.53, 8.19], [1.06, 7.84, 8.64], [-1.18, 12.55, 9.15], [-1.17, 9.9, 9.61], [-3.41, 14.57, 10.06], [-3.41, 11.9, 10.7], [1.07, 9.2, 11.01], [-1.17, 13.84, 11.43], [-1.15, 11.26, 12.15], [-1.17, 8.56, 12.3], [1.08, 7.64, 13.63], [1.12, 10.43, 13.64], [-3.33, 13.13, 13.94], [-1.1, 8.34, 14.95], [-1.08, 11.1, 15.13], [-1.07, 13.75, 15.76], [1.16, 9.13, 16.24], [-3.27, 11.78, 16.63], [-3.26, 14.49, 17.21], [-1.06, 9.78, 17.65], [-1.06, 12.45, 18.09], [1.18, 7.76, 18.64], [1.17, 10.45, 19.06], [-3.3, 13.12, 19.55], [-1.07, 8.41, 20.02], [-1.07, 11.11, 20.5], [-1.08, 13.81, 20.98], [1.16, 9.1, 21.46], [-3.32, 11.77, 21.94], [-3.33, 14.48, 22.39], [-1.09, 9.77, 22.89], [-1.1, 12.42, 23.35], [1.14, 7.76, 23.79], [1.14, 10.44, 24.43], [-3.35, 13.11, 24.74], [-1.11, 8.5, 25.16], [3.35, 8.54, 2.06], [1.11, 13.17, 2.52], [5.59, 10.5, 2.86], [5.58, 7.82, 3.44], [3.34, 12.5, 3.92], [3.33, 9.84, 4.36], [1.09, 14.56, 4.86], [1.09, 11.85, 5.32], [5.56, 9.18, 5.79], [3.32, 13.9, 6.26], [3.32, 11.19, 6.75], [3.31, 8.5, 7.23], [1.06, 13.21, 7.7], [5.56, 10.53, 8.18], [5.54, 7.84, 8.64], [3.29, 12.54, 9.1], [3.3, 9.87, 9.61], [1.03, 14.59, 10.02], [1.05, 11.88, 10.68], [5.54, 9.22, 11.02], [3.14, 13.88, 11.36], [3.28, 11.19, 12.09], [3.3, 8.45, 12.32], [5.58, 7.7, 13.6], [5.6, 10.5, 13.64], [1.14, 13.13, 13.89], [3.39, 8.43, 14.94], [3.39, 11.16, 15.12], [3.42, 13.76, 15.78], [5.65, 9.11, 16.24], [1.17, 11.78, 16.57], [1.18, 14.46, 17.16], [3.41, 9.8, 17.65], [3.41, 12.46, 18.09], [5.66, 7.74, 18.61], [5.65, 10.44, 19.07], [1.17, 13.12, 19.53], [3.41, 8.41, 20.02], [3.4, 11.11, 20.5], [3.4, 13.81, 20.98], [5.64, 9.1, 21.46], [1.15, 11.78, 21.93], [1.15, 14.48, 22.38], [3.39, 9.77, 22.89], [3.38, 12.42, 23.35], [5.62, 7.76, 23.78], [5.62, 10.43, 24.44], [1.13, 13.11, 24.74], [3.37, 8.5, 25.16], [-0.18, 5.37, 14.45]]}, "run_times": ["search for forms and paths on the learned potential PET-MAD, 28 runs (127 to 169 atoms): 2 to 2,345 s each on 8 vCPUs (AMD EPYC, Intel Xeon).", "search for forms and paths on the learned potential PET-MAD, 2 runs (167 to 169 atoms): 5,888 to 6,248 s each on 16 vCPUs (AMD EPYC).", "force constants on the learned potential PET-MAD, from which DFT's optimiser starts, 23 runs (167 to 169 atoms): 38 to 228 s each on 8 vCPUs (AMD EPYC, Intel Xeon).", "r²SCAN relaxations of forms, paths and saddles in our DFT code, 30 runs (167 to 169 atoms): 16 to 239 s each on one H100.", "r²SCAN single point, with a search for lower electronic states, in our DFT code, 33 runs (127 to 169 atoms): 30 to 52 s each on one H100.", "PBEsol stresses of the perfect crystal, for its lattice, in our DFT code (1 atoms): 4 s on 16 vCPUs (AMD EPYC).", "PBEsol single point, with a search for lower electronic states, in our DFT code, 13 runs (127 to 169 atoms): 13 to 37 s each on one H100.", "RPBE stresses of the perfect crystal, for its lattice, in our DFT code (1 atoms): 5 s on 16 vCPUs (AMD EPYC).", "RPBE single point, with a search for lower electronic states, in our DFT code, 13 runs (127 to 169 atoms): 16 to 42 s each on one H100.", "r²SCAN single point, with a search for lower electronic states, in our DFT code, 2 runs (128 to 168 atoms): 241 to 2,130 s each on 16 vCPUs (AMD EPYC, Intel Xeon).", "PBEsol single point, with a search for lower electronic states, in our DFT code, 2 runs (128 to 168 atoms): 88 to 1,553 s each on 16 vCPUs (AMD EPYC, Intel Xeon).", "RPBE single point, with a search for lower electronic states, in our DFT code, 2 runs (128 to 168 atoms): 81 to 571 s each on 16 vCPUs (AMD EPYC, Intel Xeon).", "r²SCAN relaxations of forms, paths and saddles in our DFT code, 5 runs (127 to 128 atoms): 395 to 624 s each on 8 vCPUs (Intel Xeon)."]}